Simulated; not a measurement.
{"formula": "Tl3GdBr6", "space_group": "P2_1/c", "property": "electric field gradients and quadrupole couplings", "method": {"name": "r²SCAN+rVV10", "program": "dft", "known_error": "In our tests on 74 crystals, none a known magnet or with a U, 83 quadrupole couplings lay typically 10% from the measured ones, but small ones can be far off, and in four salts with nearly degenerate d orbitals Fe's Mössbauer splittings were mostly 1.6 to 3 times too large."}, "notes": ["The gradients are for atoms at rest. Vzz is the tensor's principal value of largest size. A coupling is the size of eQVzz/h, for the isotope's tabulated quadrupole moment Q (Stone, IAEA, INDC(NDS)-0833, 2021). A site's number counts its element's sites in the structure's order.", "Spin–orbit coupling is left out, which can move the gradients at and beside Tl and Gd. In our tests it moved some heavy elements' by next to nothing, and Bi's in Bi₂Se₃ by over half.", "The gradient at Gd is less sure than the known error says: in our tests on three metals, Gd's was 0.4 to 1.6 times the measured one.", "We haven't compared a gradient at Tl1 and Tl2 with measurement, so the known error doesn't cover it.", "The gradients are those of the magnetic state, whose order, uneven filling of the orbitals or slight distortion can give a site a gradient or an asymmetry that the structure's symmetry forbids. Where it makes a site's atoms differ, the largest is given. An NQR line leaves out the hyperfine field of that order, which would split it.", "The remaining notes are on the crystal's structure and ground state.", "Without spin–orbit coupling, the gap in r²SCAN+rVV10 of a halide of Tl or Pb is typically about 10% too narrow.", "With spin–orbit coupling a gap in r²SCAN+rVV10 is usually too narrow, so it needn't be nearer the real one than the gap without.", "r²SCAN+rVV10 can choose the wrong magnetic order, or give one to a crystal that really has none."], "caution": "The crystal's structure or ground state is in some doubt; see the notes after the results.", "values": {"sites": {"Tl1": {"Vzz_1e21_V_per_m2": 5.67, "asymmetry": 0.48}, "Tl2": {"Vzz_1e21_V_per_m2": 5.23, "asymmetry": 0.61}, "Gd": {"Vzz_1e21_V_per_m2": 1.58, "asymmetry": 0.74, "isotope": "155Gd", "quadrupole_coupling_size_MHz": 48.4, "highest_NQR_line_MHz": 26.3}, "Br1": {"Vzz_1e21_V_per_m2": 5.77, "asymmetry": 0.23, "Vzz_axis": "at 22° to its shortest bond (to Gd)", "isotope": "79Br", "quadrupole_coupling_size_MHz": 43.1, "highest_NQR_line_MHz": 21.7}, "Br2": {"Vzz_1e21_V_per_m2": 9.17, "asymmetry": 0.45, "Vzz_axis": "towards a neighbouring Gd", "isotope": "79Br", "quadrupole_coupling_size_MHz": 68.5, "highest_NQR_line_MHz": 35.4}, "Br3": {"Vzz_1e21_V_per_m2": -7.18, "asymmetry": 0.14, "Vzz_axis": "at 79° to its shortest bond (to Gd)", "isotope": "79Br", "quadrupole_coupling_size_MHz": 53.6, "highest_NQR_line_MHz": 26.9}}}, "structure": {"cell": {"a": 7.42, "b": 8.597, "c": 12.618, "beta": 120.27}, "sites": [["Tl", "2a", 0, 0, 0], ["Tl", "4e", 0.1935, 0.0995, 0.7428], ["Gd", "2d", 0.5, 0, 0.5], ["Br", "4e", 0.1321, 0.1587, 0.4503], ["Br", "4e", 0.2812, 0.7155, 0.4236], ["Br", "4e", 0.4184, 0.0626, 0.2606]], "relaxed_in": "r²SCAN+rVV10", "starting_structure": "a guess, made by putting other elements into another crystal's structure, and relaxing or resizing it with learned potentials"}, "ground_state": {"method": "r²SCAN+rVV10", "program": "dft", "energy_above_hull_meV_per_atom": 35, "magnetic_order": "ferromagnetic", "kind_of_order_is_decided_in_this_method": false}, "notes_on_the_results": {"notes": ["By Löwdin's projections, Br1's p orbital along the axis of Vzz holds 1.75 electrons, and the two across it 1.81 each on average; Br2's p orbital along the axis of Vzz holds 1.73 electrons, and the two across it 1.83 each on average; Br3's p orbital along the axis of Vzz holds 1.85 electrons, and the two across it 1.76 each on average. These counts move charge from anions to cations, so they compare only between sites with like neighbours, and to about 0.03 electron. In our tests an imbalance of under 0.2 electron followed the gradient poorly.", "The remaining notes are on the crystal's structure and ground state.", "The magnetic order is undecided, since the lowest states are too close to rank with confidence. The spins lie 7.4 Å or more apart and hardly couple, so they would be paramagnetic at all but the lowest temperatures."]}, "run_times": {"this_property": ["r²SCAN+rVV10 single point with electric field gradients (20 atoms, 60 k-points, spin-polarised): 51 s on 16 vCPUs (AMD EPYC).", "r²SCAN+rVV10 single point (20 atoms, 60 k-points, spin-polarised): 83 s on 16 vCPUs (AMD EPYC).", "Together these used 36 vCPU-minutes."]}}